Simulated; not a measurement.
{"material": "amorphous Zr₅₆Hf₄₄ oxide", "family": "amorphous high-κ oxides", "design": {"base": "Hf", "second": "Zr", "second_percent": 56, "third": null, "third_percent": 0, "fourth": null, "fourth_percent": 0, "nitrogen": 0}, "nominal_atomic_percent": {"Hf": 14.67, "O": 66.67, "Zr": 18.67}, "method": "One cell of this glass, which learned potentials quenched from the melt and DFT then relaxed. One cell's values scatter about the glass's. Springs kept the hot anions from pairing. So fast a quench leaves more disorder than a real glass has, and the composition may really crystallise or unmix. VASP then calculated the cells in r²SCAN+rVV10 at one k-point, without spin. A cell counts as relaxed if no force is over 0.15 eV/Å. A learned potential proposes how the ions follow a strain or a field, and directions in which it slides are pinned. That can leave one cell's modulus a fifth too high. The moduli are Voigt's averages, an upper bound. Neighbours are counted within 1.32 times the cation's usual distance to its three nearest anions, and their means are over the cations. The mean bond length averages each kind of bond's median. The formation energy is from the elements' crystals and molecules, whose runs had their own cutoff and k-meshes, with no correction. The electrons' responses are plain r²SCAN's. The spectrum is of independent electrons on a finer mesh, with the empty bands raised by HSE06's shift. Tauc's line is fitted where α is 30,000 to 200,000 per cm, and no gap is given where it ends well below the cells' lowest transitions. The index is at 633 nm, from ε∞ in a finite field, with that spectrum's dispersion.", "check_against_measurements": {"summary": "Against measurements on dense films and bulk glasses of oxides and oxynitrides, this method's mean error, and its root-mean-square error in a change, were: density 1% low and 5% (45 cases); Young's modulus 18% low and 21% (29 cases); index 1% high and 3% (34 cases); dielectric constant κ 3% low and 37% (76 cases); Tauc gap 13% low and 23% (31 cases, and 1 with no value). Over amorphous materials of all sorts, they were 1% high and 2% for 50 bond lengths, and 1% high and 13% for 53 coordination numbers. No formation energy or thermal conductivity was compared.", "properties": {"density": {"bar": "met", "least_change_taken_as_resolved": "12%"}, "Young's modulus": {"bar": "missed, with an error in a change of 21% (23% among films), against a bar of 11% and 64% for predicting no change", "least_change_taken_as_resolved": "26%"}, "refractive index": {"bar": "missed, with an error in a change of 4.1% among films, against a bar of 3.5% and 19% for predicting no change", "least_change_taken_as_resolved": "7%"}, "dielectric constant κ": {"bar": "missed, with an error in a change of 37% (45% among films), against a bar of 15% and 90% for predicting no change", "least_change_taken_as_resolved": "57%"}, "Tauc gap": {"bar": "missed, with an error in a change of 23%, against a bar of 9% and 39% for predicting no change", "least_change_taken_as_resolved": "26%"}, "mean bond length": {"bar": "missed, with an error in a change of 2.7% among films, against a bar of 2% and 22% for predicting no change", "least_change_taken_as_resolved": "4%"}, "mean coordination number": {"bar": "missed, with an error in a change of 13% (15% among films), against a bar of 10% and 69% for predicting no change", "least_change_taken_as_resolved": "17%"}}}, "known_limit": "In the comparison with measurements, five of nine films with much La or Zr had a calculated κ of 1.6 to 1.8 times the measured one, though two of LaLuO₃ had a third too little. So a rise in κ that comes from adding either may not be real.", "atoms_in_the_cell": {"Hf": 15, "O": 68, "Zr": 19}, "density_g_per_cm3": 7.068, "youngs_modulus_gpa": 110.969, "mean_coordination": 6.324, "mean_bond_length_angstrom": 2.111, "formation_energy_ev_per_atom": -3.674, "static_dielectric_constant": 20.344, "refractive_index": 2.122, "tauc_gap_ev": 5.294, "bulk_modulus_gpa": 108.177, "shear_modulus_gpa": 41.748, "electronic_dielectric_constant": 4.359, "hse06_gap_between_levels_at_gamma_ev": 5.324, "failures": [], "structure_from_the_learned_potential": {"cubic_cell_side_angstrom": 10.909, "positions_angstrom": {"Hf": [[2.033, 8.508, 2.71], [1.561, 4.995, 0.961], [1.378, 4.006, 7.824], [10.858, 10.147, 10.251], [2.517, 1.758, 10.145], [9.262, 5.088, 7.795], [5.806, 3.285, 6.542], [1.828, 3.758, 3.907], [7.055, 6.428, 6.082], [7.101, 3.374, 3.194], [4.053, 6.229, 7.642], [9.831, 9.094, 2.06], [3.784, 9.064, 5.727], [4.602, 6.244, 4.106], [1.315, 0.748, 2.341]], "O": [[4.011, 0.326, 9.504], [5.152, 10.218, 4.695], [4.214, 4.308, 7.12], [8.617, 4.528, 9.718], [10.651, 6.16, 9.234], [0.088, 5.441, 6.808], [9.612, 10.371, 8.788], [8.95, 10.223, 5.158], [1.449, 3.631, 10.107], [1.901, 6.979, 1.355], [5.904, 4.952, 10.54], [9.01, 3.61, 4.176], [8.525, 2.002, 10.516], [7.321, 0.128, 7.03], [0.196, 0.952, 5.619], [7.631, 5.231, 2.569], [0.918, 9.802, 1.399], [3.859, 8.928, 1.982], [0.308, 2.371, 3.138], [1.005, 8.637, 9.161], [6.047, 4.959, 4.952], [7.786, 9.217, 2.524], [0.612, 5.168, 3.11], [4.858, 7.186, 5.971], [10.42, 4.618, 0.762], [10.166, 8.312, 0.164], [2.69, 7.91, 7.2], [7.206, 8.458, 6.102], [4.488, 7.258, 9.332], [1.454, 3.316, 5.867], [7.013, 9.182, 8.791], [9.22, 7.046, 2.133], [6.425, 7.537, 3.914], [3.335, 5.366, 0.085], [8.136, 1.551, 2.898], [4.599, 9.751, 7.493], [6.086, 6.061, 7.877], [3.104, 7.755, 4.275], [3.221, 4.974, 4.466], [6.712, 2.909, 1.096], [4.266, 2.696, 10.595], [7.739, 6.79, 0.003], [1.979, 10.263, 3.805], [8.865, 6.276, 5.201], [10.398, 10.876, 3.206], [5.666, 0.41, 2.244], [4.988, 6.18, 2.079], [8.4, 6.963, 7.914], [4.326, 1.7, 6.014], [2.73, 1.789, 3.946], [0.495, 1.447, 0.315], [5.044, 3.188, 2.955], [10.59, 8.632, 6.63], [2.977, 0.781, 1.121], [1.498, 0.165, 9.276], [6.301, 0.132, 10.56], [6.183, 2.321, 8.348], [3.268, 9.079, 10.547], [9.254, 10.603, 0.744], [2.371, 2.224, 8.045], [7.662, 4.295, 6.905], [0.123, 8.341, 3.628], [2.209, 5.725, 8.333], [5.815, 8.202, 0.461], [2.206, 10.278, 6.387], [10.431, 3.318, 8.328], [2.601, 3.683, 1.94], [6.475, 2.234, 4.841]], "Zr": [[10.264, 3.017, 10.339], [5.957, 0.088, 8.458], [6.973, 7.213, 1.943], [9.622, 6.391, 10.904], [8.596, 9.485, 7.349], [2.809, 9.637, 8.695], [4.653, 4.016, 1.032], [4.537, 10.443, 0.673], [0.768, 7.235, 7.755], [7.078, 9.521, 4.464], [6.923, 3.383, 9.973], [0.221, 9.858, 5.096], [2.305, 1.445, 6.178], [9.717, 1.65, 4.244], [9.53, 5.526, 3.561], [4.79, 1.372, 3.938], [7.607, 0.782, 1.056], [3.913, 7.303, 0.438], [6.572, 7.349, 9.376]]}}, "structure_relaxed_by_dft": {"cubic_cell_side_angstrom": 10.891, "positions_angstrom": {"Hf": [[2.029, 8.484, 2.698], [1.566, 4.974, 0.952], [1.394, 4.009, 7.824], [10.847, 10.122, 10.246], [2.523, 1.755, 10.139], [9.241, 5.07, 7.78], [5.775, 3.275, 6.519], [1.833, 3.744, 3.899], [7.036, 6.431, 6.072], [7.093, 3.373, 3.188], [4.036, 6.231, 7.615], [9.817, 9.084, 2.066], [3.746, 9.059, 5.695], [4.6, 6.242, 4.095], [1.324, 0.753, 2.344]], "O": [[4.005, 0.313, 9.498], [5.131, 10.2, 4.684], [4.178, 4.302, 7.109], [8.605, 4.521, 9.712], [10.625, 6.147, 9.215], [0.095, 5.429, 6.796], [9.6, 10.363, 8.781], [8.942, 10.229, 5.136], [1.451, 3.629, 10.088], [1.894, 6.956, 1.349], [5.906, 4.968, 10.512], [8.994, 3.606, 4.167], [8.499, 2.001, 10.491], [7.302, 0.13, 6.993], [0.202, 0.955, 5.616], [7.62, 5.228, 2.572], [0.925, 9.782, 1.401], [3.861, 8.894, 1.984], [0.311, 2.37, 3.14], [1.002, 8.623, 9.136], [6.033, 4.944, 4.954], [7.773, 9.219, 2.508], [0.621, 5.154, 3.109], [4.858, 7.192, 5.95], [10.404, 4.599, 0.771], [10.164, 8.293, 0.178], [2.677, 7.89, 7.152], [7.219, 8.451, 6.075], [4.458, 7.277, 9.303], [1.459, 3.319, 5.864], [6.992, 9.166, 8.762], [9.197, 7.042, 2.139], [6.418, 7.528, 3.904], [3.333, 5.347, 0.073], [8.127, 1.55, 2.887], [4.579, 9.741, 7.455], [6.057, 6.061, 7.854], [3.103, 7.719, 4.252], [3.231, 4.957, 4.451], [6.708, 2.925, 1.097], [4.277, 2.695, 10.567], [7.736, 6.797, 10.891], [2.001, 10.222, 3.825], [8.853, 6.24, 5.219], [10.403, 10.856, 3.204], [5.674, 0.399, 2.242], [4.986, 6.157, 2.067], [8.376, 6.943, 7.907], [4.308, 1.704, 6.003], [2.716, 1.772, 3.938], [0.516, 1.461, 0.346], [5.035, 3.176, 2.95], [10.545, 8.62, 6.623], [2.987, 0.771, 1.131], [1.503, 0.16, 9.287], [6.299, 0.135, 10.535], [6.157, 2.3, 8.317], [3.232, 9.064, 10.552], [9.264, 10.597, 0.748], [2.361, 2.211, 8.047], [7.62, 4.278, 6.929], [0.126, 8.319, 3.625], [2.201, 5.736, 8.336], [5.801, 8.2, 0.453], [2.175, 10.259, 6.395], [10.421, 3.325, 8.324], [2.608, 3.661, 1.932], [6.462, 2.222, 4.827]], "Zr": [[10.24, 3.007, 10.327], [5.936, 0.096, 8.427], [6.964, 7.204, 1.935], [9.612, 6.374, 0.004], [8.583, 9.481, 7.334], [2.809, 9.608, 8.684], [4.654, 4.017, 1.032], [4.541, 10.406, 0.668], [0.758, 7.221, 7.733], [7.066, 9.531, 4.446], [6.902, 3.38, 9.939], [0.221, 9.841, 5.095], [2.282, 1.444, 6.179], [9.69, 1.639, 4.24], [9.527, 5.523, 3.566], [4.778, 1.359, 3.927], [7.6, 0.775, 1.056], [3.9, 7.287, 0.433], [6.555, 7.334, 9.36]]}}, "run_times": ["melt and quench on the learned potential PET-MAD-S 1.6, 6 runs (102 atoms): 4,083 to 8,525 s each on 4 vCPUs (AMD EPYC, Intel Xeon).", "r²SCAN+rVV10 relaxation in VASP, 6 runs (102 atoms): 311 to 1,304 s each on 16 vCPUs (AMD EPYC, Intel Xeon).", "r²SCAN response to a field in VASP, 4 runs (102 atoms): 1,304 to 2,703 s each on 16 vCPUs (AMD EPYC, Intel Xeon).", "r²SCAN+rVV10 force constants in VASP, 4 runs (102 atoms): 494 to 635 s each on 16 vCPUs (AMD EPYC, Intel Xeon).", "r²SCAN+rVV10 elastic constants in VASP, 5 runs (102 atoms): 901 to 1,214 s each on 16 vCPUs (AMD EPYC, Intel Xeon).", "HSE06 levels in VASP, 4 runs (102 atoms): 177 to 217 s each on 16 vCPUs (AMD EPYC, Intel Xeon).", "r²SCAN optical spectrum in VASP, 4 runs (102 atoms): 683 to 1,118 s each on 16 vCPUs (AMD EPYC, Intel Xeon).", "r²SCAN+rVV10 elastic constants in VASP, with no result: 856 s on 16 vCPUs (AMD EPYC)."]}